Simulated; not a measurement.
{"formula": "Na2CdMnBr6", "space_group": "R3", "property": "altermagnetism and spin splitting", "method": {"name": "r²SCAN+U+rVV10 (U = 1.7 eV on Mn)", "program": "dft", "known_error": "Its classing of a given order agreed with a second analysis for all 137 antiferromagnets in our tests, so it is as sure as the calculated order and structure."}, "notes": ["These values belong to the calculated collinear order, which may well not be the real one, and another order would have others.", "The remaining notes are on the crystal's structure and ground state.", "In our tests on five chlorides and bromides, the gap in r²SCAN with a U was up to 1.5 eV too narrow.", "r²SCAN+U+rVV10 can choose the wrong magnetic order, or give one to a crystal that really has none."], "values": {"is_altermagnet": false, "largest_spin_moment_within_a_sphere_μB": 4.55}, "structure": {"cell": {"a": 7.105, "c": 18.82}, "sites": [["Na", "3a", 0, 0, 0], ["Na", "3a", 0, 0, 0.4979], ["Cd", "3a", 0, 0, 0.198], ["Mn", "3a", 0, 0, 0.6967], ["Br", "9b", 0.0397, 0.3368, 0.7713], ["Br", "9b", 0.0442, 0.695, 0.2734]], "relaxed_in": "r²SCAN+U+rVV10 (U = 1.7 eV on Mn)", "starting_structure": "a calculated one from the Alexandria database"}, "ground_state": {"method": "r²SCAN+U+rVV10", "program": "dft", "energy_above_hull_meV_per_atom": 41, "magnetic_order": "antiferromagnetic"}, "notes_on_the_results": {"notes": ["In the calculated order, spins are opposed in 2/3 of the Mn–Mn pairs at 7.10 Å and in 2/3 at 7.50 Å. The real crystal's pattern can be another.", "It isn't an altermagnet, since a translation takes one spin's atoms to the other's, which makes the two spins' bands the same at every k-point. None of the orders that were searched is one."]}}